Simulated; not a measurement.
{"formula": "Rb3ThNp3Se8", "space_group": "C2/m", "property": "Mössbauer parameters", "of": {"nucleus": "237Np"}, "method": {"name": "r²SCAN+rVV10", "program": "dft", "known_error": "In our tests its isomer shifts missed 6 measured ones by 6 mm/s on average, of a range of 92."}, "notes": ["The parameters are for atoms at rest. They are calculated with harder PAW data than usual. Velocities are for the γ ray of 59.54 keV. The coupling is eQVzz, for the ground level's tabulated quadrupole moment Q of +3886 mb (Stone, IAEA, INDC(NDS)-0833, 2021). A site's number counts its element's sites in the structure's order.", "The isomer shift is against NpAl₂, from the density at the nucleus by a straight line that is fitted to the measured shifts of 6 sites. So few sites, of which only one is in a metal, make the known error itself unsure. The one of Np(VI) was missed by 16 mm/s when it was left out of the fit. We haven't compared this nucleus's calculated couplings with measured ones.", "Spin–orbit coupling is left out, which can move the gradients at and beside Th and Np. In our tests it moved some heavy elements' by next to nothing, and Bi's in Bi₂Se₃ by over half.", "The gradients are those of the magnetic state, whose order, uneven filling of the orbitals or slight distortion can give a site a gradient or an asymmetry that the structure's symmetry forbids.", "The remaining notes are on the crystal's structure and ground state.", "A partly filled 5f shell has several states in r²SCAN, and a calculation can end in one that is up to 0.1 eV per atom above the lowest, with another gap and another ranking of the magnetic orders.", "The ground state's moments on neptunium are the spins alone, without the orbital moments that spin–orbit coupling brings. The real moments on neptunium, and their order, may be quite different, or they may vanish.", "r²SCAN puts the filled 5f levels of neptunium too high and the empty ones too low, so the real gap may be much wider than r²SCAN's.", "The ground state's two gaps alone don't show whether spin–orbit coupling has inverted the bands.", "With spin–orbit coupling a gap in r²SCAN+rVV10 is usually too narrow, unless the bands are inverted, so it needn't be nearer the real one than the gap without.", "r²SCAN+rVV10 can choose the wrong magnetic order, or give one to a crystal that really has none."], "caution": "The crystal's structure or ground state is in some doubt; see the notes after the results.", "structure": {"cell": {"a": 14.778, "b": 8.546, "c": 8.229, "beta": 90.28}, "sites": [["Rb", "2a", 0, 0, 0], ["Rb", "4e", 0.25, 0.25, 0], ["Th", "2c", 0, 0, 0.5], ["Np", "2d", 0, 0.5, 0.5], ["Np", "4f", 0.25, 0.25, 0.5], ["Se", "4i", 0.1654, 0, 0.7005], ["Se", "4i", 0.3315, 0, 0.3061], ["Se", "8j", 0.0823, 0.2455, 0.3048]], "relaxed_in": "r²SCAN+rVV10", "starting_structure": "a calculated one from the Alexandria database"}, "values": {"sites": {"Np1": {"isomer_shift_mm_per_s": 25, "quadrupole_coupling_mm_per_s": null}, "Np2": {"isomer_shift_mm_per_s": 23, "quadrupole_coupling_mm_per_s": null}}, "mean_isomer_shift_mm_per_s": 24}, "ground_state": {"method": "r²SCAN+rVV10", "program": "dft", "energy_above_hull_meV_per_atom": 51, "magnetic_order": "ferromagnetic", "kind_of_order_is_decided_in_this_method": false}, "notes_on_the_results": {"notes": ["At Np1 the calculation gives a quadrupole coupling eQVzz of +19.74 mm/s, from Vzz = +10.1 at 75° to its shortest bond (to Se) and η = 0.12, with Vzz in 10²¹ V/m².", "At Np2 the calculation gives a quadrupole coupling eQVzz of +26.07 mm/s, from Vzz = +13.3 at 78° to its shortest bond (to Se) and η = 0.33, with Vzz in 10²¹ V/m².", "No quadrupole coupling is given as a value, since the f shell may be partly filled, and this calculation can't be relied on for which of its orbitals are filled.", "No hyperfine field is given, since at Np it usually comes mostly from the 5f electrons' orbital moment, which needs spin–orbit coupling.", "The remaining notes are on the crystal's structure and ground state.", "The magnetic order is undecided, since the runs disagree on how the lowest states rank.", "The magnetic order is in doubt, since the runs that ranked the orders may have filled the orbitals differently."]}, "run_times": {"this_property": ["r²SCAN+rVV10 single point with electric field gradients, with its SCF unconverged (15 atoms, 84 k-points, spin-polarised, 800 eV cutoff): 21 min on 16 vCPUs (Intel Xeon).", "r²SCAN+rVV10 single point with electric field gradients (15 atoms, 84 k-points, spin-polarised, 800 eV cutoff): 44 min on 32 vCPUs (Intel Xeon).", "Together these used 29 vCPU-hours."]}}